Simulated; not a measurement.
{"material": "amorphous Si₁₅As₅Te₅₀S₃₀", "nominal_atomic_percent": {"As": 5.0, "S": 30.0, "Si": 15.0, "Te": 50.0}, "how_its_cells_were_made": "A learned potential (a NEP) cooled 6 melts of about 100 atoms (starting temperature 1200 K) at 0.7 K/ps, under 0.3 GPa, and another, PET-MAD, annealed them. VASP, in r²SCAN+rVV10 without spin, then relaxed each glass's atoms and volume at 0 K. The melts were cooled under a load, which was chosen to bring six trial glasses near their measured densities. So fast a quench leaves more disorder than a real glass has, and the composition may really crystallise or unmix.", "caution": "Some of these results are doubtful; see the notes after them.", "cells": 6, "density": {"method": "The volume that VASP's r²SCAN+rVV10 gave after the learned potential's quench.", "known_error": "It was about 4% under the measured density in 32 chalcogenide glasses and films.", "g_per_cm3": 4.14}, "thermal_conductivity": {"method": "Calculated by the harmonic theory of Allen and Feldman, in r²SCAN+rVV10 without spin, by our plane-wave PAW DFT code. That relaxed each cell's atoms again at its volume, to 0.003 eV/Å, and found its force constants by perturbation theory, at 300 eV and Γ. They were interpolated to 4×4×4 wavevectors, with the long-ranged forces of the Born charges. Those forces are left out in cell 2, and the levels there are smeared by 0.05 eV. A mode's diffusivity sums its couplings to the others by the heat flux, and we gave that sum's delta function a Gaussian's standard deviation of 0.42 to 0.44 meV, which is four spacings of the lower half of the modes. The modes have Bose–Einstein statistics, and the structure is frozen at every temperature. Anharmonicity, the long free paths of sound waves, any electrons' heat and a film's interfaces are left out.", "known_error": "It usually reads low, and it failed its check on changes. For about 35 chalcogenide glasses and films at room temperature, it gave a median of about 0.75 of the measured value, and 0.6 to 1.15 for eight in ten. Most bulk selenides read about 0.7, as did Ge₂Sb₂Te₅, the best-measured film, while one laboratory's films and two Te-rich glasses mostly read high. It followed the changes among bulk Ge–Ga–Se glasses, but among like tellurides it did worse than assuming none. Other temperatures are unchecked, and many such glasses soften or crystallise below 600 K.", "numerical_tests": "In tests on about ten chalcogenide cells, another k-point moved the value at 300 K by up to 4%, and the recommended 500 eV by about 1% at most. Leaving out the Born charges' forces lowered it by 2 to 6%. VASP's force constants, with our own sum, gave 7% more in one cell. Twice the atoms moved GeSe₂'s by −1 ± 3%.", "cautions": ["Some of these results are doubtful; see the notes after them."], "at_300_k_w_per_m_k": 0.134, "its_standard_error_over_the_cells": 0.006, "by_cell_at_300_k_w_per_m_k": {"1": 0.127, "2": 0.134, "3": 0.125, "4": 0.125, "5": 0.166, "6": 0.13}, "thermal_diffusivity_at_300_k_mm2_per_s": 0.117, "by_temperature_w_per_m_k": {"100 K": 0.119, "150 K": 0.127, "200 K": 0.13, "250 K": 0.133, "300 K": 0.134, "400 K": 0.136, "500 K": 0.137, "600 K": 0.138}, "notes_on_the_results": {"cautions": ["In cells 3 and 4, some interpolated modes away from Γ are imaginary, and are left out.", "In cell 5, halving or doubling the Gaussian changes the value at 300 K by 20%.", "In cell 5, halving or doubling the Gaussian changes the value at 100 K by 14%.", "Cell 2: Its response to a field was very uneven, or off by over 10% by the program's estimate, so it was run again without the field.", "Cell 3: It had an imaginary mode of 1.0 cm⁻¹ at Γ, and was pushed along that and relaxed again."]}}, "minimum_thermal_conductivity": {"method": "Cahill and Pohl's formula, for comparison, with the speeds of sound from Voigt's averages of VASP's r²SCAN+rVV10 elastic constants. For those a learned potential proposed how the ions follow a strain.", "known_error": "It reads high. For about 35 chalcogenides, the value at 300 K was a median 1.3 times the measured one, and 1.1 to 2.1 for eight in ten. Such cells' Young's moduli average about 14% under the measured ones, so the speeds are probably a little low.", "longitudinal_and_transverse_speeds_km_per_s": [2.18, 1.18], "at_300_k_w_per_m_k": 0.24, "at_high_temperature_w_per_m_k": 0.25}, "thermodynamics": {"method": "Our harmonic sums over the same r²SCAN+rVV10 modes of our DFT code, at constant volume.", "known_error": "They weren't checked against measurements. They leave out anharmonicity, expansion, the glass transition and the configurational entropy.", "heat_capacity_j_per_g_k": {"100 K": 0.198, "150 K": 0.232, "200 K": 0.254, "250 K": 0.268, "300 K": 0.277, "400 K": 0.289, "500 K": 0.294, "600 K": 0.298}, "vibrational_entropy_at_300_k_j_per_k_and_mole_of_atoms": 40.0, "zero_point_energy_mev_per_atom": 34.1}, "vibrations": {"method": "Our sums over the same harmonic r²SCAN+rVV10 modes and Allen–Feldman diffusivities of our DFT code, with the cells pooled. A participation ratio is 1 where all atoms share a mode's energy equally.", "known_error": "They weren't checked against measurements. In four cells of various glasses, VASP's wavenumbers agreed within about 5 cm⁻¹ (root mean square). So small a cell describes the lowest band poorly, and overstates a localised mode's participation ratio.", "columns": ["per cent of the modes", "their mean diffusivity in mm²/s", "per cent of the conductivity at 300 K", "their mean participation ratio at Γ", "per cent of the infrared intensity at Γ, by the Born charges of cells 1, 3, 4, 5 and 6"], "by_wavenumber_per_cm": {"0 to 50": [19.5, 0.266, 48.9, 0.36, 3.1], "50 to 100": [22.8, 0.143, 30.5, 0.33, 7.2], "100 to 150": [13.2, 0.071, 8.7, 0.21, 5.9], "150 to 200": [15.7, 0.043, 6.0, 0.17, 4.3], "200 to 250": [5.8, 0.034, 1.7, 0.15, 1.7], "250 to 300": [1.5, 0.01, 0.1, 0.15, 1.1], "300 to 350": [2.4, 0.019, 0.3, 0.12, 3.7], "350 to 400": [2.6, 0.015, 0.3, 0.11, 2.6], "400 to 450": [6.3, 0.022, 0.9, 0.11, 13.5], "450 to 500": [1.7, 0.057, 0.6, 0.1, 24.4], "500 to 550": [2.1, 0.067, 0.8, 0.1, 16.2], "550 to 600": [4.9, 0.037, 0.9, 0.11, 14.6], "600 to 650": [1.5, 0.033, 0.2, 0.08, 1.6]}}, "dielectric_response": {"method": "Perturbation theory in r²SCAN+rVV10 by our DFT code, on one shifted k-point, with the ions' part from the harmonic modes at Γ. One soft mode can dominate that part in a cell, so these are medians over cells 1, 3, 4, 5 and 6.", "known_error": "These weren't checked against measurements, and defect levels in a quenched cell's gap can inflate them. In 99 chalcogenide cells the electronic constant was a median 6% above that of a method in VASP, and the static one 9%. In cells 1, 3, 4, 5 and 6, the program warned that the k-points may be too few for this response.", "electronic_dielectric_constant": 9.84, "static_dielectric_constant": 19.9, "mean_born_charges_e": {"As": 1.48, "S": -1.48, "Si": 2.59, "Te": -0.03}}, "notes_on_the_results": {"caution": ["Some or all of this glass's cells have partly unmixed, into domains about as wide as a cell. So the values can depend on the cell's size, and needn't be a uniform glass's. "]}, "run_times": ["r²SCAN+rVV10 relaxation, perturbation theory with a field and Allen–Feldman sums in our DFT code, 6 runs (99 to 101 atoms): 859 to 1,691 s each on 16 vCPUs (AMD EPYC).", "r²SCAN+rVV10 relaxation, perturbation theory and Allen–Feldman sums in our DFT code (101 atoms): 800 s on 16 vCPUs (AMD EPYC)."]}